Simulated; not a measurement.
{"formula": "CaTa2O6", "space_group": "P-31m", "property": "elastic stiffness", "method": {"name": "r²SCAN, from the stresses under strains of about 1% with the atoms relaxed, at 0 K", "program": "dft", "known_error": "In our tests of r²SCAN on semiconductors and insulators without moments, the bulk modulus was typically 6% from the measured one (167 crystals), and the shear modulus 4%, mostly too high (57)."}, "notes": ["The constants are the independent ones, in Voigt's notation, with x along a and y in the plane of a and b.", "The first three moduli are a polycrystal's, as Hill's means of Reuss's and Voigt's bounds, and they give the sound speeds and the Debye temperature. The hydrostatic bulk modulus is a single crystal's, in the limit of zero pressure. The minimum conductivity is Cahill's estimate of what vibrations alone would carry in the same solid fully disordered, at high temperature, and isn't the crystal's.", "An elastically stable crystal can still have unstable vibrations.", "The values leave out spin–orbit coupling.", "The remaining notes are on the crystal's structure and ground state.", "In a wide-gap oxide of Ti, V, Nb, Ta, Mo or W, the gap in r²SCAN is typically 0 to 15% below the measured edge of absorption, by our tests."], "caution": "Some of these results are doubtful; see the notes after them.", "structure": {"cell": {"a": 5.277, "c": 4.96}, "sites": [["Ca", "1a", 0, 0, 0], ["Ta", "2d", "1/3", "2/3", 0.5], ["O", "6k", 0.37, 0, 0.283]], "relaxed_in": "r²SCAN", "starting_structure": "a calculated one from the Alexandria database"}, "values": {"bulk_modulus_GPa": 115, "shear_modulus_GPa": 55.4, "young_modulus_GPa": 143, "poisson_ratio": 0.29, "elastically_stable": true, "elastic_constants_GPa": {"C11": 281, "C12": 141, "C13": 59.1, "C33": 111, "C44": 44.8, "C15": 13.0}, "density_g_per_cm3": 6.91, "hydrostatic_bulk_modulus_GPa": 97.8, "bulk_modulus_bounds_GPa": [97.8, 133], "shear_modulus_bounds_GPa": [51.3, 59.5], "universal_anisotropy_index": 1.2, "bulk_over_shear_modulus": 2.08, "young_moduli_along_x_y_z_GPa": [193, 193, 94.6], "linear_compressibilities_along_x_y_z_per_TPa": [1.3, 1.3, 7.62], "longitudinal_sound_speed_km_per_s": 5.23, "transverse_sound_speed_km_per_s": 2.83, "mean_sound_speed_km_per_s": 3.16, "debye_temperature_K": 397, "minimum_lattice_thermal_conductivity_W_per_m_K": 1.1}, "ground_state": {"method": "r²SCAN", "program": "dft", "energy_above_hull_meV_per_atom": 46, "magnetic_order": "none"}, "notes_on_the_results": {"notes": ["The crystal is so anisotropic that its polycrystal's bulk modulus, and what follows from that, is only a rough guide.", "The remaining notes are on the crystal's structure and ground state.", "The crystal lies 46 meV per atom above another structure of this formula, a measured one (COD 9012587) in space group Pnma."]}, "run_times": {"this_property": ["r²SCAN relaxation in a fixed cell for the elastic constants, 4 runs (9 atoms, 150 k-points): from 5 s to 8 s (both of those: 5 steps) on 16 vCPUs (AMD EPYC), summing to 28 s.", "r²SCAN relaxation in a fixed cell for the elastic constants (9 atoms, 150 k-points, 1 step): 8 s on 4 vCPUs (AMD EPYC).", "Together these used 8.0 vCPU-minutes."]}}